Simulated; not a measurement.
{"formula": "YNbPt2Sn2", "space_group": "Pmn2_1", "property": "piezoelectric response", "method": {"name": "r²SCAN, from the Berry phases and stresses of strained cells, the Born charges and the vibrations at Γ, at 0 K", "program": "dft", "known_error": "In our tests of r²SCAN on three crystals like wurtzite, d₃₃ was 2 to 20% from the measured one, and a soft crystal's coefficients, or those whose electrons' and atoms' parts largely cancel, can be much further off."}, "notes": ["The coefficients are the independent ones of one domain, in Voigt's notation, with x along a and y in the plane of a and b. e is for a held strain, and d for a free crystal. Both change sign in the inverted crystal.", "The values leave out spin–orbit coupling.", "The remaining notes are on the crystal's structure and ground state.", "In an intermetallic compound, boride, carbide or silicide of a transition metal, the gap in r²SCAN can be too wide as well as too narrow."], "caution": "Some of these results are doubtful; see the notes after them.", "structure": {"cell": {"a": 4.521, "b": 9.077, "c": 6.426}, "sites": [["Y", "2a", 0, 0.1232, 0], ["Nb", "2a", 0, 0.6225, 0.0083], ["Pt", "2a", 0, 0.3892, 0.2689], ["Pt", "2a", 0, 0.8545, 0.2358], ["Sn", "2a", 0, 0.1292, 0.4931], ["Sn", "2a", 0, 0.6243, 0.5191]], "relaxed_in": "r²SCAN", "starting_structure": "a calculated one from the Open Quantum Materials Database"}, "values": {"largest_longitudinal_e_C_per_m2": 0.19, "largest_longitudinal_d_pC_per_N": 1.3, "largest_shear_d_pC_per_N": 2.5, "size_of_hydrostatic_d_pC_per_N": 0.5, "largest_longitudinal_g_mV_m_per_N": 6.4, "largest_thickness_coupling_k2_percent": 0.1, "largest_shear_thickness_coupling_k2_percent": 0.2, "largest_clamped_film_e31f_C_per_m2": 0.13, "largest_harvesting_figure_GPa": 0.09, "e_C_per_m2": {"e15": 0.02, "e24": 0.16, "e31": -0.03, "e32": 0.1, "e33": 0.11}, "d_pC_per_N": {"d15": 0.3, "d24": 2.5, "d31": -0.6, "d32": 0.5, "d33": 0.6}, "elastic_constants_GPa": {"C11": 222, "C12": 85.4, "C13": 95.8, "C22": 206, "C23": 90.3, "C33": 208, "C44": 63.6, "C55": 67.7, "C66": 54.8}}, "ground_state": {"method": "r²SCAN", "program": "dft", "energy_above_hull_meV_per_atom": 0, "magnetic_order": "none"}, "notes_on_the_results": {"notes": ["The longitudinal e is largest in size along (x, y, z) = (0.00, 0.74, 0.67), at +0.19 C/m². Of that, −0.04 comes from the electrons with the atoms held, and +0.23 from the atoms' shifts, to which the vibration at 185 cm⁻¹ (62% Y and 27% Sn, by kinetic energy) gives +0.15.", "A plate's most nearly longitudinal thickness vibration has a coupling k² of up to 0.1%, with the plate's normal along (x, y, z) = (0.00, 0.74, 0.67). Along it, the static permittivity with the cell held is 22.3, and the stiffness against stretching is 212 GPa. A shear thickness vibration's k² is up to 0.2%, with the normal along b. Its motion is along (x, y, z) = (0.00, 0.00, 1.00), with an e of 0.16 C/m² in size and a stiffness at zero field of 63.6 GPa. The static permittivity along that normal is 22.4.", "In a film that its substrate holds in the plane, the transverse coefficient e₃₁,f, which is the charge on its faces for a stretch in the plane, is up to 0.13 C/m² in size, with the film's normal along (x, y, z) = (0.00, 0.84, 0.54). With that normal, e₃₁,f is −0.13 C/m² for a stretch along (x, y, z) = (0.00, −0.54, 0.84), against −0.09 for one across that. Of the −0.13, +0.04 comes from the electrons with the atoms held, and −0.17 from the atoms' shifts, to which the vibration at 185 cm⁻¹ (62% Y and 27% Sn, by kinetic energy) gives −0.22. The harvesting figure e₃₁,f²/ε is up to 0.09 GPa, with the normal along (x, y, z) = (0.00, 0.84, 0.54), where the film's relative permittivity is 22.3.", "In size, the largest longitudinal d is 1.3 pC/N, along (x, y, z) = (0.00, 0.77, 0.64). The largest voltage coefficient g of a plate with electrodes on its faces, which is d over the free crystal's permittivity, both along its normal, is 6.4 mV m/N, along (x, y, z) = (0.00, 0.76, 0.65). The largest shear coefficient of any cut is 2.5 pC/N in size, with the field along b, and the shear in a plane that contains the field. The hydrostatic coefficient, which is the polarisation that an equal pressure on all sides gives, is 0.5 pC/N in size. For a field along the polar axis, in whichever sense gives the larger result, the least of the three principal strain coefficients is −0.6 pC/N. That is no further from zero than its error of 0.8 pC/N, so its sign isn't settled."]}, "run_times": {"this_property": ["r²SCAN DFPT Γ-point phonons, permittivity and Born charges with their ground state (12 atoms, 96 k-points, further k-points of its own for the field's response): 3.5 min on 16 vCPUs (Intel Xeon).", "r²SCAN single point with Berry-phase polarisation, 7 runs (12 atoms, 160 k-points): 49 to 91 s each on 4 vCPUs (Intel Xeon), summing to 8.9 min.", "Together these used 92 vCPU-minutes."]}}